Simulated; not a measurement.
{"formula": "Rb2MoF6", "space_group": "P-3m1", "property": "magnetocrystalline anisotropy and orbital moments", "method": {"name": "r²SCAN with spin–orbit coupling, in the projected form, by second variation, and then self-consistently", "program": "dft", "known_error": "Our tests hardly cover such a crystal, and so don't give its error. r²SCAN has no unique form for spins that can tilt. On 60 random magnets with small cells, in the DFT code but with older PAW data and coarser k-meshes, the spin–orbit part in its multicollinear form, which we trust less, differed from the projected form's by a median of 21%, and had the other sign for 6."}, "notes": ["These values belong to the calculated collinear order, which may well not be the real one, and another order would have others.", "With 4d and 5d ions we have set three insulators against measurements, whose sizes are uncertain by a factor of two or three. For SrRu₂O₆ and NaOsO₃ r²SCAN gave the measured easy axis, but a smaller size, by up to about five times, or fifteen with canting left out. For (NH₄)₂ReF₆, with rubidium standing in for its ammonium, it gave about twice the size that a powder's susceptibility suggests, and the other sign.", "The anisotropy is for 0 K, and includes the dipolar energy. We haven't tested the orbital moments against measurements.", "The remaining notes are on the crystal's structure and ground state.", "The gap in r²SCAN+U may be too narrow, but a U on Mo or W can also open a gap in a crystal that is really a metal.", "r²SCAN+U can choose the wrong magnetic order, or give one to a crystal that really has none."], "caution": "Some of these results are doubtful; see the notes after them.", "structure": {"cell": {"a": 5.993, "c": 4.808}, "sites": [["Rb", "2d", "1/3", "2/3", 0.2972], ["Mo", "1a", 0, 0, 0], ["F", "6i", 0.1569, 0.8431, 0.7704]], "relaxed_in": "r²SCAN+U (U = 2.7 eV on Mo)", "starting_structure": "a calculated one, made by putting other elements into a structure from the Materials Project or the Crystallography Open Database and relaxing it with the learned potential PET-OMat"}, "values": {"anisotropy_constant_MJ_per_m3": -3.37, "anisotropy_energy_meV_per_magnetic_atom": -3.2, "easy_plane_at_right_angles_to": "c", "direction_is_clear_of_the_known_error": null, "spin_magnetisation_T": 0.16, "orbital_moments_μB": {"spins along c": {"Mo": -0.059, "F": 0.002}, "spins along a": {"Mo": -0.145, "F": -0.002}}}, "ground_state": {"method": "r²SCAN+U", "program": "dft", "energy_above_hull_meV_per_atom": 0, "magnetic_order": "ferromagnetic", "kind_of_order_is_decided_in_this_method": false}, "notes_on_the_results": {"notes": ["These values may be far off, even in sign, since it is an insulator whose Mo has 2 of one spin's d orbitals, and none of the other's, over 80% full.", "Spin–orbit coupling is added to the collinear state by second variation, and then self-consistently. In r²SCAN the spin moments within atomic spheres are Mo 1.09, F 0.04 μB. This calculation leaves out the U, so its moments and gap differ from the ground state's. Without spin–orbit coupling, and on a rough k-mesh, the gap is about 0.5 eV. With the coupling, the narrowest in the self-consistent runs is 0.52 eV.", "The spins come out lying in the plane at right angles to c. Along c they cost 3.15 meV per magnetic atom more, so K = −3.37 MJ/m³.", "In meV per magnetic atom, the energy along a less that along c is made of −3.16 from spin–orbit coupling in second variation, +0.01 from making it self-consistent and +0.00 from the dipolar fields between the atoms (without a sample's shape). Half the change in each element's spin–orbit energy is Rb +0.01, Mo −2.89, F −0.17. That splits what two elements cause together equally between them, and would add up to the first part if second order were exact.", "Orbital moments are means over a site's atoms, projected on orthogonalised (Löwdin) atomic orbitals, in second variation, and positive where parallel to the atom's spin.", "The anisotropy field 2|K|/M would be 54.4 T, but no field, magnetic hardness or energy product is given as a value where μ₀M is under 0.2 T.", "The dipolar part is summed over the spin density of the run without spin–orbit coupling. It leaves out each atom's field on itself, taking an atom to be all the points that lie nearest to it.", "In its projected form, r²SCAN sees the spin density only along the direction that is being tested, so a tilt of the spins away from that direction has no exchange field.", "The finest k-mesh has 1,200 points, with a smearing of 0.05 eV. The directions are compared by their free energies at that smearing. The PAW data and the cutoff, of 627 eV, are the defaults of the DFT code.", "The remaining notes are on the crystal's structure and ground state.", "The magnetic order is undecided, since the lowest states are too close to rank with confidence.", "The gap depends on the order: in r²SCAN+U and on the same k-points, another state, with opposed spins and no net moment, has a gap that is 0.14 eV wider."]}, "run_times": {"this_property": ["r²SCAN single point, 2 runs (9 atoms, spin-polarised): 8 s (150 k-points) and 10 s (80 k-points) on 8 vCPUs (Intel Xeon).", "NumPy and SciPy, dipolar sum over the spin density: 7 s on 8 vCPUs (Intel Xeon).", "r²SCAN single point with force-theorem magnetic anisotropy, continued from the converged state (9 atoms, 150 k-points, 1,200-point k-mesh for the non-self-consistent bands, spin-polarised): 85 s on 8 vCPUs (Intel Xeon).", "r²SCAN+SOC single point, 2 runs (9 atoms, 1,200 k-points, non-collinear): 78 s to 5.6 min each on 8 vCPUs (Intel Xeon).", "Together these used 70 vCPU-minutes."]}}